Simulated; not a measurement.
{"material": "amorphous Ge₂₅As₇Te₆₈", "family": "selector and phase-change alloys", "design": {"base": "Te", "second": "As", "second_percent": 7, "third": "Ge", "third_percent": 25, "fourth": null, "fourth_percent": 0}, "nominal_atomic_percent": {"As": 7.0, "Ge": 25.0, "Te": 68.0}, "method": "One cell of this glass, which learned potentials quenched from the melt and DFT then relaxed. One cell's values scatter about the glass's. The melts were cooled under a load, which was chosen to bring six trial glasses near their measured densities. So fast a quench leaves more disorder than a real glass has, and the composition may really crystallise or unmix. VASP then calculated the cells in r²SCAN+rVV10 at one k-point, without spin. A cell counts as relaxed if no force is over 0.15 eV/Å. A learned potential proposes how the ions follow a strain or a field, and directions in which it slides are pinned. That can leave one cell's modulus a fifth too high. The moduli are Voigt's averages, an upper bound. Neighbours are counted within 0.4 Å of the sum of their covalent radii but not across four-membered rings, and their means are over the atoms. The mean bond length averages each kind of bond's median. The formation energy is from the elements' crystals and molecules, whose runs had their own cutoff and k-meshes, with no correction. The electrons' responses are plain r²SCAN's. The spectrum is of independent electrons on a finer mesh, with the empty bands raised by HSE06's shift. Tauc's line is fitted where α is 100,000 to 400,000 per cm. The index is at 1550 nm, from that spectrum alone. The index leaves out the defects' absorption, below the Tauc gap or under 0.25 eV in r²SCAN. A nearly gapless cell's index can be a fifth from the others'.", "check_against_measurements": {"summary": "Against measurements on chalcogenide films and glasses, this method's mean error, and its root-mean-square error in a change, were: density 3% low and 4% (32 cases, and 1 with no value); Young's modulus 14% low and 20% (32 cases); index 7% high and 11% (18 cases); dielectric constant κ 4% high and 24% (8 cases, and 2 with no value); Tauc gap 22% low and 29% (27 cases). Over amorphous materials of all sorts, they were 1% high and 2% for 50 bond lengths, and 1% high and 13% for 53 coordination numbers. Between like materials the Tauc gap did no better than predicting no change. There were too few cases to judge dielectric constant κ. No formation energy or thermal conductivity was compared.", "properties": {"density": {"bar": "met", "least_change_taken_as_resolved": "10%"}, "Young's modulus": {"bar": "missed, with an error in a change of 20%, against a bar of 13% and 44% for predicting no change", "least_change_taken_as_resolved": "22%"}, "refractive index": {"bar": "missed, with an error in a change of 11%, against a bar of 3.5% and 22% for predicting no change", "least_change_taken_as_resolved": "13%"}, "mean bond length": {"bar": "missed, with an error in a change of 2.7% among films, against a bar of 2% and 22% for predicting no change", "least_change_taken_as_resolved": "4%"}, "mean coordination number": {"bar": "missed, with an error in a change of 13% (15% among films), against a bar of 10% and 69% for predicting no change", "least_change_taken_as_resolved": "17%"}}, "failed": {"Tauc gap, between like materials": "an error in a change of 29%, against a bar of 9% and 24% for predicting no change"}}, "atoms_in_the_cell": {"As": 6, "Ge": 25, "Te": 67}, "density_g_per_cm3": 5.46, "youngs_modulus_gpa": 19.474, "mean_coordination": 2.653, "mean_bond_length_angstrom": 2.683, "formation_energy_ev_per_atom": 0.074, "bulk_modulus_gpa": 17.401, "shear_modulus_gpa": 7.413, "failures": [], "structure_from_the_learned_potential": {"cubic_cell_side_angstrom": 14.745, "positions_angstrom": {"As": [[1.488, 7.78, 3.744], [7.89, 4.446, 13.331], [12.744, 12.358, 12.618], [5.32, 12.844, 2.898], [1.632, 1.891, 5.487], [5.074, 7.392, 9.816]], "Ge": [[5.28, 0.304, 10.434], [1.753, 4.578, 11.788], [13.002, 13.355, 7.379], [0.993, 4.841, 1.206], [2.452, 9.642, 2.521], [11.49, 10.949, 1.247], [14.48, 4.846, 5.531], [3.578, 1.4, 6.989], [2.959, 4.833, 8.125], [9.697, 7.978, 1.986], [2.335, 10.819, 13.584], [13.075, 0.085, 0.067], [13.202, 8.091, 2.875], [6.734, 14.741, 6.282], [11.393, 3.065, 12.22], [8.377, 7.842, 7.373], [4.782, 10.974, 10.539], [13.888, 0.799, 10.526], [5.432, 8.035, 4.504], [2.088, 2.162, 12.94], [10.157, 2.183, 1.133], [10.456, 9.99, 4.833], [12.307, 7.034, 8.111], [4.858, 13.262, 13.472], [11.479, 14.654, 4.411]], "Te": [[5.878, 2.547, 5.97], [4.55, 13.712, 7.248], [10.224, 11.914, 13.377], [3.965, 9.48, 8.629], [13.437, 3.385, 10.574], [10.917, 7.225, 4.146], [0.554, 14.73, 8.499], [4.074, 5.697, 13.017], [5.534, 2.254, 3.097], [2.607, 12.949, 0.29], [6.593, 5.788, 4.04], [4.716, 9.827, 12.893], [8.769, 10.416, 2.403], [10.342, 12.93, 6.055], [4.687, 1.24, 12.971], [13.754, 4.85, 2.901], [0.05, 5.65, 13.636], [10.143, 10.265, 11.124], [7.083, 9.539, 5.904], [14.595, 0.92, 2.131], [3.73, 0.198, 3.17], [2.484, 4.481, 5.473], [3.068, 6.067, 2.182], [10.692, 9.144, 7.661], [3.122, 2.505, 9.345], [1.675, 11.991, 3.421], [10.397, 0.67, 12.231], [6.696, 13.428, 0.756], [1.152, 10.966, 11.282], [9.602, 4.753, 11.353], [7.545, 13.49, 4.184], [7.98, 1.964, 14.407], [4.713, 4.121, 0.575], [14.144, 7.423, 6.228], [6.893, 2.126, 9.129], [7.685, 6.553, 1.176], [3.151, 7.762, 5.776], [5.396, 5.742, 7.817], [6.049, 4.421, 11.448], [3.121, 12.984, 10.626], [1.721, 11.58, 6.221], [7.269, 11.554, 10.001], [12.918, 6.97, 10.611], [11.37, 2.444, 5.012], [11.786, 8.307, 0.403], [7.336, 13.742, 11.661], [8.327, 7.896, 13.439], [14.473, 2.517, 7.206], [11.668, 14.337, 9.888], [12.95, 9.919, 11.51], [9.339, 3.278, 3.359], [10.761, 14.395, 1.838], [8.742, 5.421, 6.391], [5.06, 9.372, 2.292], [7.677, 7.877, 9.883], [1.303, 8.956, 0.273], [11.012, 4.801, 7.97], [14.12, 10.899, 7.481], [0.503, 0.011, 12.638], [13.942, 14.128, 4.977], [7.48, 10.343, 14.475], [1.936, 2.349, 0.959], [12.121, 3.534, 14.71], [8.696, 0.292, 7.95], [1.304, 6.269, 9.468], [13.802, 12.136, 0.25], [12.778, 10.743, 3.732]]}}, "structure_relaxed_by_dft": {"cubic_cell_side_angstrom": 14.871, "positions_angstrom": {"As": [[1.503, 7.814, 3.812], [8.078, 4.422, 13.615], [12.754, 12.597, 12.657], [5.221, 12.941, 2.943], [1.648, 2.033, 5.596], [5.245, 7.476, 9.945]], "Ge": [[5.243, 0.448, 10.543], [1.934, 4.69, 11.916], [13.091, 13.48, 7.421], [1.034, 4.82, 1.219], [2.416, 9.706, 2.573], [11.539, 11.056, 1.122], [14.692, 4.946, 5.527], [3.507, 1.494, 7.201], [2.971, 4.955, 8.336], [9.78, 8.01, 1.988], [2.427, 10.928, 13.799], [13.155, 0.05, 0.031], [13.392, 8.188, 2.65], [6.707, 14.823, 6.375], [11.525, 3.068, 12.367], [8.458, 7.899, 7.33], [4.907, 11.117, 10.611], [14.018, 0.781, 10.589], [5.489, 8.148, 4.493], [2.047, 2.101, 13.042], [10.211, 2.02, 1.143], [10.694, 10.088, 4.741], [12.304, 7.153, 8.103], [4.891, 13.34, 13.65], [11.526, 14.722, 4.446]], "Te": [[5.856, 2.541, 6.17], [4.496, 13.94, 7.457], [10.254, 11.896, 13.195], [4.138, 9.537, 8.73], [13.576, 3.383, 10.741], [11.212, 7.285, 4.061], [0.571, 0.063, 8.519], [4.247, 5.843, 13.23], [5.33, 2.288, 3.316], [2.595, 13.1, 0.336], [6.743, 5.923, 3.918], [4.85, 10.047, 13.055], [8.829, 10.44, 2.534], [10.389, 12.953, 6.036], [4.668, 1.227, 13.146], [13.915, 4.774, 2.916], [0.126, 5.642, 13.766], [10.675, 9.404, 11.658], [7.143, 9.638, 5.899], [14.776, 0.803, 2.039], [3.624, 0.144, 3.355], [2.543, 4.627, 5.612], [3.059, 6.094, 2.272], [10.743, 9.287, 7.538], [3.097, 2.62, 9.572], [1.623, 12.046, 3.515], [10.277, 0.805, 12.09], [6.694, 13.533, 0.856], [1.349, 10.999, 11.425], [9.779, 4.88, 11.647], [7.468, 13.497, 4.293], [8.115, 1.843, 14.429], [4.694, 4.155, 0.541], [14.206, 7.468, 6.293], [7.005, 2.199, 9.222], [7.641, 6.625, 1.282], [3.215, 7.88, 5.796], [5.453, 5.769, 7.99], [6.257, 4.56, 11.716], [3.151, 13.078, 10.664], [1.684, 11.625, 6.274], [7.258, 11.868, 9.883], [12.767, 7.234, 10.63], [11.312, 2.41, 4.972], [11.829, 8.336, 0.327], [7.298, 13.916, 11.722], [8.241, 8.103, 13.46], [14.547, 2.726, 7.202], [11.746, 14.532, 9.89], [13.297, 10.354, 11.381], [9.196, 2.974, 3.339], [10.897, 14.381, 1.851], [8.928, 5.486, 6.31], [5.023, 9.461, 2.297], [7.867, 7.958, 9.87], [1.378, 8.981, 0.27], [10.981, 4.914, 8.104], [14.156, 10.974, 7.476], [0.464, 14.773, 12.747], [14.011, 14.303, 5.023], [7.711, 10.538, 14.673], [2.009, 2.329, 0.953], [12.23, 3.326, 0.049], [8.72, 0.352, 7.986], [1.665, 6.597, 9.816], [13.862, 12.149, 0.138], [12.983, 10.813, 3.591]]}}, "run_times": ["melt and quench on a learned NEP in LAMMPS, and an anneal on PET-MAD-S 1.6, 6 runs (98 to 102 atoms): 594 to 628 s each on 4 vCPUs (Intel Xeon).", "r²SCAN+rVV10 relaxation in VASP, 6 runs (98 to 102 atoms): 502 to 1,237 s each on 16 vCPUs (AMD EPYC).", "r²SCAN response to a field in VASP, 4 runs (98 to 102 atoms): 1,843 to 3,996 s each on 16 vCPUs (AMD EPYC).", "r²SCAN+rVV10 force constants in VASP, 4 runs (98 to 102 atoms): 460 to 836 s each on 16 vCPUs (AMD EPYC, Intel Xeon).", "r²SCAN+rVV10 elastic constants in VASP, 6 runs (98 to 102 atoms): 664 to 1,379 s each on 16 vCPUs (AMD EPYC, Intel Xeon).", "HSE06 levels in VASP, 4 runs (98 to 102 atoms): 132 to 200 s each on 16 vCPUs (AMD EPYC).", "r²SCAN optical spectrum in VASP, 4 runs (98 to 102 atoms): 407 to 744 s each on 16 vCPUs (AMD EPYC, Intel Xeon)."]}